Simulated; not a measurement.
{"formula": "InGa2N3", "space_group": "Cmc2_1", "property": "Seebeck coefficient against doping and temperature", "of": {"carriers": "holes"}, "method": {"name": "Boltzmann equation at a constant relaxation time, on HSE06's bands with spin–orbit coupling, as our own script fitted them to its levels and r²SCAN's", "program": "The DFT code and BoltzTraP2 26.3.1", "known_error": "In our only tests with gaps over 1 eV in r²SCAN, on three oxides and TiCoSb, whose gaps reach 2.2 eV, it fell short of all 14 measured coefficients, typically by a third."}, "notes": ["BoltzTraP2 interpolated the bands from 145 k-points that symmetry leaves distinct, and misses further points near the edges by about 1 meV.", "Each mass is that of one parabolic band with as many holes and the same conductivity or Seebeck coefficient.", "The values without an axis are for grains of all orientations side by side.", "While one sign of carrier conducts, the coefficient depends on how the relaxation time changes with energy, and not on its length. The second set of values has scattering in proportion to the density of states, which in doped crystals missed measurements by more, nearly always falling short, and sometimes had the wrong sign.", "Doping only moves the Fermi level in the static crystal's bands, which is crude at 10²¹ per cm³. Phonon drag and polarons are left out, and whether the crystal can be so doped or so heated isn't calculated.", "The remaining notes are on the crystal's structure and ground state.", "The gap in r²SCAN is typically 20 to 30% too narrow, by our tests."], "caution": "Some of these results are doubtful; see the notes after them.", "structure": {"cell": {"a": 9.919, "b": 5.72, "c": 5.335}, "sites": [["In", "4a", 0, 0.1751, 0], ["Ga", "8b", 0.1705, 0.3366, 0.4968], ["N", "4a", 0, 0.1926, 0.5935], ["N", "8b", 0.1804, 0.3467, 0.1304]], "relaxed_in": "r²SCAN", "starting_structure": "a calculated one from the Materials Project"}, "values": {"net_doping_per_cm3": [1e+18, 1e+19, 1e+20, 1e+21], "seebeck_coefficient_microvolt_per_K": {"300 K": [603, 406, 220, 77], "600 K": [704, 506, 311, 135], "900 K": [758, 560, 363, 176]}, "seebeck_coefficient_with_scattering_by_density_of_states_microvolt_per_K": {"300 K": [531, 336, 162, 53], "600 K": [645, 447, 256, 99], "900 K": [704, 506, 311, 134]}, "seebeck_coefficient_by_axis_microvolt_per_K": {"a": {"300 K": [599, 402, 216, 76], "600 K": [701, 503, 308, 133], "900 K": [755, 557, 360, 174]}, "b": {"300 K": [597, 400, 216, 75], "600 K": [701, 503, 308, 134], "900 K": [756, 558, 362, 176]}, "c": {"300 K": [616, 419, 230, 79], "600 K": [712, 514, 318, 138], "900 K": [763, 564, 367, 178]}}, "conductivity_over_relaxation_time_1e18_per_ohm_m_s": {"300 K": [0.02, 0.2, 2.0, 20], "600 K": [0.02, 0.2, 2.0, 20], "900 K": [0.02, 0.2, 2.0, 20]}, "conductivity_over_relaxation_time_by_axis_1e18_per_ohm_m_s": {"a": {"300 K": [0.021, 0.21, 2.1, 20], "600 K": [0.02, 0.2, 2.0, 20], "900 K": [0.02, 0.2, 2.0, 20]}, "b": {"300 K": [0.021, 0.21, 2.1, 20], "600 K": [0.02, 0.2, 2.0, 20], "900 K": [0.02, 0.2, 2.0, 20]}, "c": {"300 K": [0.017, 0.17, 1.7, 19], "600 K": [0.018, 0.18, 1.8, 19], "900 K": [0.019, 0.19, 1.9, 19]}}, "fermi_level_below_the_valence_band_top_eV": {"300 K": [-0.11, -0.05, 0.02, 0.15], "600 K": [-0.28, -0.16, -0.04, 0.13], "900 K": [-0.48, -0.3, -0.12, 0.11]}, "conductivity_mass_in_electron_masses": {"300 K": [1.4, 1.4, 1.4, 1.4], "600 K": [1.4, 1.4, 1.4, 1.4], "900 K": [1.4, 1.4, 1.4, 1.4]}, "seebeck_mass_in_electron_masses": {"300 K": [2.3, 2.4, 2.5, 2.7], "600 K": [2.6, 2.6, 2.6, 2.6], "900 K": [2.6, 2.6, 2.6, 2.6]}, "highest_power_factor_over_relaxation_time_1e10_W_per_m_K2_s": {"300 K": 12, "600 K": 36, "900 K": 61}, "doping_at_that_power_factor_per_cm3": {"300 K": 5e+20, "600 K": 1e+21, "900 K": 1e+21}, "seebeck_coefficient_at_that_power_factor_microvolt_per_K": {"300 K": 113, "600 K": 135, "900 K": 176}, "gap_of_these_bands_eV": 2.17}, "ground_state": {"method": "r²SCAN", "program": "dft", "energy_above_hull_meV_per_atom": 12, "magnetic_order": "none"}, "notes_on_the_results": {"notes": ["The bands are r²SCAN's, corrected by a fit to HSE06's own levels at 40 k-points. Near the edges the fit misses a point that is left out of it by about 2 meV, on average.", "The bands have a gap of 2.17 eV, against a gap of 1.39 eV in r²SCAN with spin–orbit coupling.", "Within 0.3 eV of their top, the valence bands have maxima at Γ (one valley, shared by 2 bands) and at Γ (one valley, in one spin–orbit branch, 0.04 eV lower). Where the coupling parts the spins, a valley that is named for a point may lie beside it.", "The highest power factor is sought among the dopings of 10¹⁷ to 10²¹ per cm³ that give the coefficient the carriers' own sign, and leave the Fermi level within 0.5 eV of the gap. At 600 and 900 K it is still rising at one of those limits."]}, "run_times": {"this_property": ["r²SCAN+SOC single point with band energies, 5 runs (12 atoms, 72 k-points): from 10 s (bands at 8 k-points) to 20 s (bands at 63 k-points) on 16 vCPUs (AMD EPYC), summing to 75 s.", "Gaussian-process model of a hybrid's correction to the bands, 3 runs: 1 to 2 s each on 4 vCPUs (AMD EPYC), summing to 4 s.", "HSE06+SOC single point with band energies, 2 runs (12 atoms, 3×3×3 k-mesh, light settings): 84 s (bands at 14 k-points) and 2.2 min (bands at 18 k-points) on 16 vCPUs (AMD EPYC).", "BoltzTraP2, band interpolation and Boltzmann transport (12 atoms, 14 bands, 145 irreducible k-points): 12 s on 4 vCPUs (AMD EPYC).", "BoltzTraP2, band interpolation and search for valleys (12 atoms, 14 bands, 145 irreducible k-points): 9 s on 4 vCPUs (AMD EPYC).", "Together these used 79 vCPU-minutes."]}}